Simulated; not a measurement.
{"formula": "Mg3Pd4Zn4", "space_group": "I4/mmm", "property": "plasma frequency and Fermi velocity", "method": {"name": "r²SCAN", "program": "The DFT code and BoltzTraP2 26.3.1", "known_error": "In our tests on 28 metals, its plasma frequencies missed the measured ones by 13% in the median and were mostly too high, most of all in the magnets Fe and FeSn, at 1.7 and 2.6 times the measured."}, "notes": ["BoltzTraP2 interpolated the bands from 4491 irreducible k-points. The sums over the Fermi surface are at 300 K, without spin–orbit coupling. The plasma frequency is Drude's, unscreened. All electrons are taken to have one mean free path λ, which isn't calculated. Correlations that make electrons heavier are left out."], "values": {"plasma_frequency_eV": 6.52, "rms_fermi_velocity_1e5_m_per_s": 8.88, "resistivity_times_mean_free_path_1e-16_ohm_m2": 10.6, "lowest_plasma_frequency_eV": 5.94, "highest_plasma_frequency_eV": 6.79, "resistivity_times_mean_free_path_along_best_axis_1e-16_ohm_m2": 9.34, "resistivity_times_mean_free_path_along_worst_axis_1e-16_ohm_m2": 14.3}, "structure": {"cell": {"a": 3.165, "c": 33.256}, "sites": [["Mg", "2a", 0, 0, 0], ["Mg", "4e", 0, 0, 0.3598], ["Pd", "4e", 0, 0, 0.1869], ["Pd", "4e", 0, 0, 0.4515], ["Zn", "4e", 0, 0, 0.0885], ["Zn", "4e", 0, 0, 0.2714]], "relaxed_in": "r²SCAN", "starting_structure": "a calculated one from the Alexandria database"}, "ground_state": {"method": "r²SCAN", "program": "dft", "energy_above_hull_meV_per_atom": 50, "magnetic_order": "none"}, "notes_on_the_results": {"notes": ["The plasma frequency is 6.79 eV in the ab plane and 5.94 along c, with a root mean square of 6.52. On their own k-mesh, these sums have 0.31 states per eV and atom at the Fermi level.", "The resistivity times λ is 9.34 × 10⁻¹⁶ Ω m² in the ab plane and 14.3 along c, with a harmonic mean of 10.6.", "The remaining notes are on the crystal's structure and ground state.", "The crystal's relaxation began in space group Immm with 11 atoms in the primitive cell, and ended within 0.03 Å of the higher symmetry of space group I4/mmm."]}, "run_times": {"this_property": ["r²SCAN single point with band energies, 13 runs (11 atoms, 320 k-points): from 14 s (bands at 102 k-points) to 83 s (bands at 651 k-points) on 16 vCPUs, summing to 7.3 min.", "BoltzTraP2, band interpolation and Boltzmann transport, 4 runs (11 atoms, 8 bands): from 12 s (102 irreducible k-points) to 22 s (1,587 irreducible k-points) on 4 vCPUs (AMD EPYC), summing to 63 s.", "BoltzTraP2, band interpolation and Boltzmann transport (11 atoms, 8 bands, 4,491 irreducible k-points): 84 s on 32 vCPUs (AMD EPYC).", "Together these used 2.8 vCPU-hours."]}}